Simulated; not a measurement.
{"formula": "Mo2S3", "space_group": "P2_1/m", "property": "relaxed structure and ground state", "method": {"name": "vdW-DF-cx", "program": "VASP 6.6.1", "in_general": "The crystal is relaxed with density functional theory in VASP, a plane-wave PAW code, using vdW-DF-cx, a nonlocal van der Waals functional, with spin. DFT starts from a learned potential's guess (PET-MAD or PET-OMat) where that lies near the starting structure, and from the starting structure too where the guess goes far. A few collinear magnetic orders are tried wherever a moment survives, and the relaxation keeps the starting symmetry unless such an order lowers it. All this is at 0 K, for perfectly ordered crystals, without zero-point energy, spin–orbit coupling or a Hubbard U. VASP gives the energies, forces and stresses, and our own optimiser moves the atoms and the cell, with the stress corrected for the finite cutoff."}, "values": {"volume_Å3_per_atom": 16.08, "density_g_per_cm3": 5.95, "formation_energy_eV_per_atom": -0.817, "band_gap_eV": 0.0, "magnetic_order": "none"}, "structure": {"cell": {"a": 6.074, "b": 3.167, "c": 8.569, "beta": 102.61}, "sites": [["Mo", "2e", 0.1095, 0.25, 0.1283], ["Mo", "2e", 0.3112, 0.25, 0.5096], ["S", "2e", 0.5078, 0.25, 0.3002], ["S", "2e", 0.7235, 0.25, 0.0163], ["S", "2e", 0.9755, 0.25, 0.6579]], "relaxed_in": "vdW-DF-cx", "starting_structure": "a measured one from the Crystallography Open Database", "before_relaxation": {"space_group": "P2_1/m", "cell": {"a": 6.092, "b": 3.208, "c": 8.634, "beta": 102.43}, "sites": [["Mo", "2e", 0.108, 0.25, 0.132], ["Mo", "2e", 0.31, 0.25, 0.509], ["S", "2e", 0.505, 0.25, 0.303], ["S", "2e", 0.729, 0.25, 0.016], ["S", "2e", 0.963, 0.25, 0.661]]}}, "measured": ["Measured at an unlisted temperature: a = 6.092 Å, b = 3.208 Å, c = 8.634 Å and β = 102.43° (Journal of Solid State Chemistry 2, 188, 1970; COD 1527605). The relaxed volume is 2.4% smaller. In the measured cell, the relaxed fractional coordinates put every atom within 0.09 Å of its measured place."], "notes_on_the_results": {"notes": ["Relaxed Mo₂S₃: space group P2_1/m, 10 atoms in the primitive cell, 16.08 Å³ per atom, 5.95 g/cm³", "Neighbours: Mo1 has 6 S at 2.33 to 2.56 Å and 5 Mo (2 at 2.80, 2 at 3.17 and 1 at 3.23 Å) [MoS₆ octahedron, angles 76 to 107°]. Mo2 has 6 S (3 at 2.36, 2 at 2.55 and 1 at 2.63 Å) and 5 Mo (2 at 2.82, 2 at 3.17 and 1 at 3.23 Å) [MoS₆ octahedron, uneven bonds, angles 76 to 107°]. S1 has 4 Mo (3 at 2.36 and 1 at 2.54 Å). S2 has 3 Mo (1 at 2.33 and 2 at 2.37 Å). S3 has 5 Mo (2 at 2.55, 2 at 2.56 and 1 at 2.63 Å).", "Formation energy: −0.817 eV per atom, from bcc Mo (space group Im-3m) and orthorhombic S₈ (space group Fddd).", "Magnetism: no moments. No lower state came from starting with parallel spins.", "Band gap (vdW-DF-cx): none, so it is a metal. The density of states at the Fermi level, averaged over about 0.1 eV, is 0.46 per eV per atom."]}, "run_times": {"this_calculation": ["VASP, vdW-DF-cx single point, 4 runs (10 atoms): from 48 s (30 k-points, spin-polarised, light settings) to 2.5 min (300 k-points) on 16 vCPUs, summing to 6.6 min.", "The learned potential PET-OMat, finite-difference Hessian to precondition DFT's relaxation, 2 runs (10 atoms): 10 to 15 s each on 4 vCPUs (AMD EPYC).", "VASP, vdW-DF-cx relaxation, 2 runs (10 atoms): 5.7 min (300 k-points, 3 steps) and 5.8 min (120 k-points, 5 steps) on 16 vCPUs.", "VASP, vdW-DF-cx single point with band energies (10 atoms, 294 k-points, bands at 216 k-points): 3.9 min on 16 vCPUs (AMD EPYC).", "Together these used 5.9 vCPU-hours."]}}